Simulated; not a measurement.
{"material": "amorphous Be₀.₈Si₀.₂O₁.₂ on GaN", "family": "amorphous insulators on GaN and silicon carbide", "design": {"channel": "GaN", "host": "Be", "guest": "Si", "share": 0.2, "nitrogen": 0}, "what": "one periodic stack of amorphous Be₀.₈Si₀.₂O₁.₂ and GaN(0001), with two interfaces", "formula": "Be52Ga120H18N120O87Si13", "method": "Quenched from the melt with the learned potential PET-MAD, and partly relaxed in r²SCAN with the channel's inner planes held. The barriers use this stack's line-up, HSE06 edges for the channel, and dielectric-dependent PBE0 edges for the vibrating glass. The channel is two mirrored halves, whose backs are capped with hydrogen and face each other across a gap.", "check_against_measurements": {"summary": "Barriers for holes were compared with 18 photoemission values from three groups, mostly of simple oxides on GaN. A change of insulator within one group's values was 0.63 eV off, against 1.03 eV for predicting no change, but among the metal oxides alone it was hardly better than predicting no change. Barriers for electrons failed the same check (1.6 eV off, no better than no change), and oxynitrides, the interface's own dipole and the other properties are unchecked.", "properties": {"barrier for holes": {"bar": "missed, with an error in a change of 0.63 eV, where 0.5 was allowed and predicting no change gives 1.03", "least_change_taken_as_resolved": "0.65 eV"}}, "failed": {"barrier for electrons": "an error in a change of 1.63 eV, against a bar of 0.50 and 1.60 for predicting no change"}}, "known_limit": "Against 12 measured cases on GaN and SiC, ten of this method's conduction edges were within about 0.8 eV, as often high as low. MgO's was about 3 eV too low, and that of an oxide of Al and Ti 1.5 eV too high. So a change in the barrier for electrons between insulators was no better than predicting none.", "caveats": ["By our own rule, a cell is partly crystallised if its cations' strongest Bragg peak is over half a perfect crystal's. Glassy ones have 0.15 to 0.4 of it, and some lie between.", "The hybrid's gaps of these glasses can miss those of real films by about 2 eV either way. Silica's is 9.9 eV against a measured 8.9 (Afanas'ev and Stesmans, 2000), and MgO's barriers on GaN are 2.3 eV for holes and 0.1 for electrons, against a measured 1.2 and 2.8 (Supardan and colleagues, 2019)."], "quench_ps": 13.8, "partly_crystallised": false, "strongest_bragg_peak_of_the_cations": 0.169, "barriers_ev": {"electrons": 3.693, "holes": 1.508}, "r2scan_gap_at_one_k_point_ev": 2.055, "largest_force_left_ev_angstrom": 0.067, "structure_from_learned_potential": {"lattice_angstrom": [[9.567, 5.524, 0.0], [-9.567, 5.524, 0.0], [0.0, 0.0, 46.528]], "sites_fractional": [["Ga", 0.0018, 0.5015, 0.6044], ["Ga", 0.1733, 0.8302, 0.6021], ["Ga", 0.0017, 0.003, 0.6055], ["Ga", 0.1684, 0.328, 0.6018], ["Ga", 0.3301, 0.6604, 0.5986], ["Ga", 0.3321, 0.1602, 0.6027], ["Ga", 0.499, 0.4979, 0.6001], ["Ga", 0.6644, 0.8266, 0.6032], ["Ga", 0.5063, 0.996, 0.6016], ["Ga", 0.6672, 0.3243, 0.6048], ["Ga", 0.8321, 0.6657, 0.6045], ["Ga", 0.8342, 0.1629, 0.6029], ["N", 0.1641, 0.6626, 0.5872], ["N", 0.34, 0.9994, 0.5886], ["N", 0.1671, 0.1621, 0.5888], ["N", 0.3315, 0.4935, 0.5868], ["N", 0.4993, 0.8268, 0.5881], ["N", 0.5009, 0.3288, 0.5908], ["N", 0.6677, 0.6637, 0.5883], ["N", 0.8329, 0.994, 0.59], ["N", 0.6704, 0.1643, 0.588], ["N", 0.8311, 0.4968, 0.591], ["N", 0.0036, 0.8345, 0.5919], ["N", 0.0022, 0.333, 0.5906], ["Ga", 0.1655, 0.666, 0.5463], ["Ga", 0.3345, 1.0, 0.547], ["Ga", 0.1664, 0.1656, 0.5471], ["Ga", 0.3329, 0.4987, 0.5458], ["Ga", 0.5006, 0.8331, 0.5466], ["Ga", 0.5005, 0.3321, 0.5477], ["Ga", 0.6674, 0.667, 0.5469], ["Ga", 0.8335, 0.9992, 0.5477], ["Ga", 0.6674, 0.1669, 0.5469], ["Ga", 0.8329, 0.4995, 0.5483], ["Ga", 0.0002, 0.8339, 0.5484], ["Ga", 0.0003, 0.3339, 0.5478], ["N", 0.0, 0.5, 0.5335], ["N", 0.1667, 0.8333, 0.5335], ["N", 0.0, 0.0, 0.5335], ["N", 0.1667, 0.3333, 0.5335], ["N", 0.3333, 0.6667, 0.5335], ["N", 0.3333, 0.1667, 0.5335], ["N", 0.5, 0.5, 0.5335], ["N", 0.6667, 0.8333, 0.5335], ["N", 0.5, 0.0, 0.5335], ["N", 0.6667, 0.3333, 0.5335], ["N", 0.8333, 0.6667, 0.5335], ["N", 0.8333, 0.1667, 0.5335], ["Ga", 0.0, 0.5, 0.4914], ["Ga", 0.1667, 0.8333, 0.4914], ["Ga", 0.0, 0.0, 0.4914], ["Ga", 0.1667, 0.3333, 0.4914], ["Ga", 0.3333, 0.6667, 0.4914], ["Ga", 0.3333, 0.1667, 0.4914], ["Ga", 0.5, 0.5, 0.4914], ["Ga", 0.6667, 0.8333, 0.4914], ["Ga", 0.5, 0.0, 0.4914], ["Ga", 0.6667, 0.3333, 0.4914], ["Ga", 0.8333, 0.6667, 0.4914], ["Ga", 0.8333, 0.1667, 0.4914], ["N", 0.1667, 0.6667, 0.4776], ["N", 0.3333, 1.0, 0.4776], ["N", 0.1667, 0.1667, 0.4776], ["N", 0.3333, 0.5, 0.4776], ["N", 0.5, 0.8333, 0.4776], ["N", 0.5, 0.3333, 0.4776], ["N", 0.6667, 0.6667, 0.4776], ["N", 0.8333, 1.0, 0.4776], ["N", 0.6667, 0.1667, 0.4776], ["N", 0.8333, 0.5, 0.4776], ["N", 0.0, 0.8333, 0.4776], ["N", 1.0, 0.3333, 0.4776], ["Ga", 0.1667, 0.6667, 0.4356], ["Ga", 0.3333, 1.0, 0.4356], ["Ga", 0.1667, 0.1667, 0.4356], ["Ga", 0.3333, 0.5, 0.4356], ["Ga", 0.5, 0.8333, 0.4356], ["Ga", 0.5, 0.3333, 0.4356], ["Ga", 0.6667, 0.6667, 0.4356], ["Ga", 0.8333, 1.0, 0.4356], ["Ga", 0.6667, 0.1667, 0.4356], ["Ga", 0.8333, 0.5, 0.4356], ["Ga", 0.0, 0.8333, 0.4356], ["Ga", 1.0, 0.3333, 0.4356], ["N", 0.0, 0.5, 0.4218], ["N", 0.1667, 0.8333, 0.4218], ["N", 0.0, 0.0, 0.4218], ["N", 0.1667, 0.3333, 0.4218], ["N", 0.3333, 0.6667, 0.4218], ["N", 0.3333, 0.1667, 0.4218], ["N", 0.5, 0.5, 0.4218], ["N", 0.6667, 0.8333, 0.4218], ["N", 0.5, 0.0, 0.4218], ["N", 0.6667, 0.3333, 0.4218], ["N", 0.8333, 0.6667, 0.4218], ["N", 0.8333, 0.1667, 0.4218], ["Ga", 0.0, 0.5, 0.3797], ["Ga", 0.1667, 0.8333, 0.3797], ["Ga", 0.0, 0.0, 0.3797], ["Ga", 0.1667, 0.3333, 0.3797], ["Ga", 0.3333, 0.6667, 0.3797], ["Ga", 0.3333, 0.1667, 0.3797], ["Ga", 0.5, 0.5, 0.3797], ["Ga", 0.6667, 0.8333, 0.3797], ["Ga", 0.5, 0.0, 0.3797], ["Ga", 0.6667, 0.3333, 0.3797], ["Ga", 0.8333, 0.6667, 0.3797], ["Ga", 0.8333, 0.1667, 0.3797], ["N", 0.1667, 0.6667, 0.366], ["N", 0.3333, 1.0, 0.366], ["N", 0.1667, 0.1667, 0.366], ["N", 0.3333, 0.5, 0.366], ["N", 0.5, 0.8333, 0.366], ["N", 0.5, 0.3333, 0.366], ["N", 0.6667, 0.6667, 0.366], ["N", 0.8333, 1.0, 0.366], ["N", 0.6667, 0.1667, 0.366], ["N", 0.8333, 0.5, 0.366], ["N", 0.0, 0.8333, 0.366], ["N", 1.0, 0.3333, 0.366], ["H", 0.3333, 1.0, 0.3441], ["H", 0.1667, 0.1667, 0.3441], ["H", 0.3333, 0.5, 0.3441], ["H", 0.5, 0.8333, 0.3441], ["H", 0.6667, 0.6667, 0.3441], ["H", 0.6667, 0.1667, 0.3441], ["H", 0.8333, 0.5, 0.3441], ["H", 0.0, 0.8333, 0.3441], ["H", 1.0, 0.3333, 0.3441], ["Ga", 0.9992, 0.5048, 0.0002], ["Ga", 0.1753, 0.8283, 0.9997], ["Ga", 0.995, 0.9935, 0.0027], ["Ga", 0.1618, 0.3287, 0.9983], ["Ga", 0.3182, 0.65, 0.9998], ["Ga", 0.3216, 0.16, 0.9963], ["Ga", 0.4859, 0.4946, 0.9991], ["Ga", 0.6551, 0.8193, 0.0003], ["Ga", 0.4998, 0.9976, 0.9996], ["Ga", 0.6687, 0.3443, 0.9976], ["Ga", 0.8337, 0.6626, 0.0031], ["Ga", 0.8292, 0.1644, 0.0068], ["N", 0.1639, 0.6643, 0.0161], ["N", 0.3342, 0.0025, 0.0125], ["N", 0.1607, 0.1616, 0.0136], ["N", 0.3231, 0.4895, 0.0156], ["N", 0.4914, 0.8235, 0.0125], ["N", 0.4912, 0.3268, 0.0106], ["N", 0.6608, 0.6575, 0.0144], ["N", 0.823, 0.9924, 0.014], ["N", 0.6641, 0.1704, 0.0124], ["N", 0.8319, 0.4974, 0.016], ["N", 0.0066, 0.8325, 0.0143], ["N", 0.9966, 0.3326, 0.0127], ["Ga", 0.1666, 0.6668, 0.0566], ["Ga", 0.3327, 0.0008, 0.055], ["Ga", 0.1676, 0.1673, 0.0555], ["Ga", 0.3324, 0.499, 0.0562], ["Ga", 0.498, 0.8311, 0.0552], ["Ga", 0.4984, 0.3325, 0.0542], ["Ga", 0.6653, 0.6645, 0.056], ["Ga", 0.8318, 0.9976, 0.0569], ["Ga", 0.6646, 0.168, 0.0559], ["Ga", 0.8334, 0.4993, 0.0566], ["Ga", 0.002, 0.8328, 0.0561], ["Ga", 0.0025, 0.3359, 0.0559], ["N", 0.0, 0.5, 0.0696], ["N", 0.1667, 0.8333, 0.0696], ["N", 0.0, 0.0, 0.0696], ["N", 0.1667, 0.3333, 0.0696], ["N", 0.3333, 0.6667, 0.0696], ["N", 0.3333, 0.1667, 0.0696], ["N", 0.5, 0.5, 0.0696], ["N", 0.6667, 0.8333, 0.0696], ["N", 0.5, 0.0, 0.0696], ["N", 0.6667, 0.3333, 0.0696], ["N", 0.8333, 0.6667, 0.0696], ["N", 0.8333, 0.1667, 0.0696], ["Ga", 0.0, 0.5, 0.1116], ["Ga", 0.1667, 0.8333, 0.1116], ["Ga", 0.0, 0.0, 0.1116], ["Ga", 0.1667, 0.3333, 0.1116], ["Ga", 0.3333, 0.6667, 0.1116], ["Ga", 0.3333, 0.1667, 0.1116], ["Ga", 0.5, 0.5, 0.1116], ["Ga", 0.6667, 0.8333, 0.1116], ["Ga", 0.5, 0.0, 0.1116], ["Ga", 0.6667, 0.3333, 0.1116], ["Ga", 0.8333, 0.6667, 0.1116], ["Ga", 0.8333, 0.1667, 0.1116], ["N", 0.1667, 0.6667, 0.1254], ["N", 0.3333, 1.0, 0.1254], ["N", 0.1667, 0.1667, 0.1254], ["N", 0.3333, 0.5, 0.1254], ["N", 0.5, 0.8333, 0.1254], ["N", 0.5, 0.3333, 0.1254], ["N", 0.6667, 0.6667, 0.1254], ["N", 0.8333, 1.0, 0.1254], ["N", 0.6667, 0.1667, 0.1254], ["N", 0.8333, 0.5, 0.1254], ["N", 0.0, 0.8333, 0.1254], ["N", 1.0, 0.3333, 0.1254], ["Ga", 0.1667, 0.6667, 0.1675], ["Ga", 0.3333, 1.0, 0.1675], ["Ga", 0.1667, 0.1667, 0.1675], ["Ga", 0.3333, 0.5, 0.1675], ["Ga", 0.5, 0.8333, 0.1675], ["Ga", 0.5, 0.3333, 0.1675], ["Ga", 0.6667, 0.6667, 0.1675], ["Ga", 0.8333, 1.0, 0.1675], ["Ga", 0.6667, 0.1667, 0.1675], ["Ga", 0.8333, 0.5, 0.1675], ["Ga", 0.0, 0.8333, 0.1675], ["Ga", 1.0, 0.3333, 0.1675], ["N", 0.0, 0.5, 0.1812], ["N", 0.1667, 0.8333, 0.1812], ["N", 0.0, 0.0, 0.1812], ["N", 0.1667, 0.3333, 0.1812], ["N", 0.3333, 0.6667, 0.1812], ["N", 0.3333, 0.1667, 0.1812], ["N", 0.5, 0.5, 0.1812], ["N", 0.6667, 0.8333, 0.1812], ["N", 0.5, 0.0, 0.1812], ["N", 0.6667, 0.3333, 0.1812], ["N", 0.8333, 0.6667, 0.1812], ["N", 0.8333, 0.1667, 0.1812], ["Ga", 0.0, 0.5, 0.2233], ["Ga", 0.1667, 0.8333, 0.2233], ["Ga", 0.0, 0.0, 0.2233], ["Ga", 0.1667, 0.3333, 0.2233], ["Ga", 0.3333, 0.6667, 0.2233], ["Ga", 0.3333, 0.1667, 0.2233], ["Ga", 0.5, 0.5, 0.2233], ["Ga", 0.6667, 0.8333, 0.2233], ["Ga", 0.5, 0.0, 0.2233], ["Ga", 0.6667, 0.3333, 0.2233], ["Ga", 0.8333, 0.6667, 0.2233], ["Ga", 0.8333, 0.1667, 0.2233], ["N", 0.1667, 0.6667, 0.237], ["N", 0.3333, 1.0, 0.237], ["N", 0.1667, 0.1667, 0.237], ["N", 0.3333, 0.5, 0.237], ["N", 0.5, 0.8333, 0.237], ["N", 0.5, 0.3333, 0.237], ["N", 0.6667, 0.6667, 0.237], ["N", 0.8333, 1.0, 0.237], ["N", 0.6667, 0.1667, 0.237], ["N", 0.8333, 0.5, 0.237], ["N", 0.0, 0.8333, 0.237], ["N", 1.0, 0.3333, 0.237], ["H", 0.3333, 1.0, 0.259], ["H", 0.1667, 0.1667, 0.259], ["H", 0.3333, 0.5, 0.259], ["H", 0.5, 0.8333, 0.259], ["H", 0.6667, 0.6667, 0.259], ["H", 0.6667, 0.1667, 0.259], ["H", 0.8333, 0.5, 0.259], ["H", 0.0, 0.8333, 0.259], ["H", 1.0, 0.3333, 0.259], ["Be", 0.3155, 0.4752, 0.7173], ["Be", 0.1437, 0.3128, 0.7612], ["Be", 0.0226, 0.395, 0.7356], ["Be", 0.2774, 0.6435, 0.9066], ["O", 0.4708, 0.9212, 0.867], ["Be", 0.3024, 0.9489, 0.7352], ["O", 0.2278, 0.2523, 0.7717], ["Be", 0.2919, 0.6869, 0.7959], ["Be", 0.99, 0.9323, 0.9096], ["Be", 0.663, 0.3492, 0.6717], ["Be", 0.1126, 0.1444, 0.9469], ["O", 0.3027, 0.7703, 0.8214], ["O", 0.737, 0.0904, 0.7429], ["O", 0.4232, 0.7936, 0.9206], ["O", 0.8675, 0.5702, 0.916], ["O", 0.2185, 0.6874, 0.6865], ["O", 0.4826, 0.5237, 0.6396], ["O", 0.396, 0.6581, 0.729], ["Be", 0.6361, 0.6846, 0.8605], ["Be", 0.6381, 0.5248, 0.8114], ["O", 0.8831, 0.7634, 0.7643], ["Be", 0.5252, 0.4514, 0.6984], ["Si", 0.9692, 0.9276, 0.763], ["Be", 0.1825, 0.8261, 0.9022], ["O", 0.0017, 0.5335, 0.7325], ["O", 0.0027, 0.4264, 0.8881], ["Be", 0.9077, 0.0953, 0.6596], ["Be", 0.2924, 0.593, 0.7552], ["O", 0.6312, 0.5552, 0.9248], ["Si", 0.5277, 0.1959, 0.8013], ["Be", 0.7672, 0.9553, 0.8074], ["Be", 0.7345, 0.9482, 0.8585], ["Be", 0.1279, 0.4024, 0.8932], ["O", 0.5182, 0.319, 0.6845], ["Be", 0.2616, 0.4635, 0.9474], ["O", 0.3792, 0.6088, 0.789], ["O", 0.8273, 0.1524, 0.6424], ["Be", 0.5923, 0.0796, 0.7496], ["O", 0.9878, 0.8203, 0.8435], ["Be", 0.1749, 0.1461, 0.6572], ["O", 0.7837, 0.1143, 0.8016], ["Si", 0.3199, 0.7965, 0.8546], ["O", 0.0184, 0.0603, 0.6446], ["Be", 0.4889, 0.8058, 0.8856], ["O", 0.5612, 0.5989, 0.8321], ["Be", 0.9908, 0.5622, 0.8995], ["Be", 0.5122, 0.6178, 0.7316], ["Be", 0.1479, 0.6412, 0.9502], ["O", 0.1496, 0.2988, 0.8754], ["O", 0.2845, 0.0804, 0.743], ["O", 0.1907, 0.434, 0.7395], ["O", 0.6586, 0.1166, 0.6886], ["O", 0.5723, 0.1324, 0.8276], ["O", 0.9096, 0.3091, 0.7122], ["O", 0.102, 0.9853, 0.7845], ["Be", 0.6391, 0.6518, 0.6535], ["O", 0.2322, 0.8314, 0.6394], ["O", 0.8661, 0.7076, 0.9643], ["Si", 0.5365, 0.6663, 0.8019], ["Be", 0.5582, 0.867, 0.6546], ["O", 0.9965, 0.5614, 0.9636], ["O", 0.4443, 0.4587, 0.7248], ["O", 0.8098, 0.452, 0.6842], ["O", 0.1499, 0.6764, 0.9151], ["O", 0.6352, 0.7953, 0.6427], ["O", 0.329, 0.6772, 0.8738], ["Be", 0.1799, 0.086, 0.7196], ["Be", 0.9767, 0.9549, 0.8414], ["O", 0.61, 0.3638, 0.8085], ["Be", 0.1135, 0.9029, 0.8666], ["Si", 0.3283, 0.4952, 0.6514], ["O", 0.5807, 0.1697, 0.7715], ["O", 0.8539, 0.8299, 0.6913], ["O", 0.462, 0.9839, 0.7296], ["O", 0.6195, 0.8319, 0.8019], ["Be", 0.1129, 0.6699, 0.7467], ["O", 0.7523, 0.6502, 0.8721], ["O", 0.3842, 0.0268, 0.6814], ["O", 0.661, 0.2738, 0.6429], ["O", 0.2516, 0.8095, 0.9631], ["Si", 0.5, 0.9898, 0.6951], ["O", 0.2549, 0.1215, 0.9558], ["Be", 0.7724, 0.6342, 0.9068], ["O", 0.8365, 0.3502, 0.8343], ["Si", 0.3565, 0.1415, 0.9267], ["O", 0.2921, 0.1119, 0.642], ["O", 0.305, 0.186, 0.8982], ["O", 0.9585, 0.982, 0.963], ["O", 0.0286, 0.554, 0.6424], ["Be", 0.1891, 0.6732, 0.6531], ["O", 0.8394, 0.9459, 0.8358], ["O", 0.2086, 0.659, 0.7686], ["O", 0.2168, 0.334, 0.6415], ["O", 0.0022, 0.7126, 0.6794], ["Be", 0.6828, 0.143, 0.6527], ["O", 0.7157, 0.4335, 0.9628], ["O", 0.2166, 0.8441, 0.8681], ["O", 0.4874, 0.8412, 0.685], ["O", 0.2257, 0.1488, 0.6898], ["Be", 0.5796, 0.0483, 0.8526], ["O", 0.3615, 0.1401, 0.7994], ["Be", 0.3004, 0.9763, 0.6526], ["O", 0.554, 0.9925, 0.6398], ["O", 0.2321, 0.5705, 0.9657], ["O", 0.7962, 0.6727, 0.6432], ["Be", 0.8076, 0.1531, 0.7073], ["O", 0.5095, 0.2578, 0.9342], ["O", 0.1103, 0.0514, 0.8598], ["Be", 0.38, 0.1784, 0.6805], ["Be", 0.6132, 0.412, 0.9374], ["Be", 0.8932, 0.7495, 0.6704], ["Be", 0.9335, 0.4331, 0.8602], ["Si", 0.1595, 0.1694, 0.8854], ["Be", 0.1228, 0.7355, 0.6996], ["Be", 0.9331, 0.5633, 0.6657], ["Si", 0.3919, 0.8941, 0.9413], ["Si", 0.8353, 0.8259, 0.9512], ["Be", 0.7271, 0.6888, 0.7608], ["O", 0.3212, 0.5211, 0.6848], ["O", 0.4396, 0.5175, 0.962], ["Be", 0.8913, 0.4358, 0.7096], ["Si", 0.8755, 0.66, 0.8509], ["O", 0.9875, 0.2731, 0.7641], ["O", 0.8815, 0.0766, 0.6921], ["O", 0.1541, 0.2953, 0.9593], ["O", 0.8715, 0.9929, 0.7747], ["O", 0.0559, 0.0943, 0.9142], ["Be", 0.9173, 0.9727, 0.7044], ["O", 0.9551, 0.5855, 0.8644], ["O", 0.0772, 0.8753, 0.9], ["Be", 0.3521, 0.6862, 0.6972], ["O", 0.6221, 0.5997, 0.6854], ["O", 0.625, 0.8074, 0.8737], ["Si", 0.8455, 0.1284, 0.7696], ["O", 0.0233, 0.0061, 0.731], ["Si", 0.2502, 0.1227, 0.7754], ["O", 0.1692, 0.8117, 0.7295], ["O", 0.7301, 0.0846, 0.8567], ["O", 0.2973, 0.6161, 0.6377], ["O", 0.2431, 0.4932, 0.9157], ["Be", 0.5685, 0.6155, 0.9451], ["Be", 0.7179, 0.7206, 0.7045], ["Be", 0.7634, 0.1853, 0.8298], ["O", 0.6151, 0.5955, 0.7832], ["Be", 0.8646, 0.5566, 0.9494], ["O", 0.523, 0.9967, 0.961], ["O", 0.8394, 0.8207, 0.9171], ["O", 0.667, 0.7208, 0.7347], ["Be", 0.761, 0.4195, 0.8209], ["O", 0.6741, 0.7817, 0.9606], ["O", 0.3407, 0.9833, 0.9206], ["O", 0.7981, 0.5754, 0.8218]]}, "structure_after_r2scan": {"lattice_angstrom": [[9.567, 5.524, 0.0], [-9.567, 5.524, 0.0], [0.0, 0.0, 46.528]], "sites_fractional": [["Ga", 0.0037, 0.5062, 0.6047], ["Ga", 0.1755, 0.8344, 0.6023], ["Ga", 0.0035, 0.0076, 0.6058], ["Ga", 0.1705, 0.3321, 0.6022], ["Ga", 0.3317, 0.6641, 0.5987], ["Ga", 0.3334, 0.1635, 0.6026], ["Ga", 0.5005, 0.5012, 0.6006], ["Ga", 0.6658, 0.8302, 0.6033], ["Ga", 0.5082, 0.0001, 0.6018], ["Ga", 0.669, 0.3285, 0.6049], ["Ga", 0.8339, 0.67, 0.6047], ["Ga", 0.836, 0.1672, 0.6031], ["N", 0.1663, 0.6667, 0.5873], ["N", 0.3417, 0.003, 0.5885], ["N", 0.1686, 0.1661, 0.5888], ["N", 0.3334, 0.4971, 0.587], ["N", 0.5008, 0.8305, 0.5882], ["N", 0.5022, 0.3323, 0.5908], ["N", 0.6688, 0.6668, 0.5885], ["N", 0.8346, 0.998, 0.5901], ["N", 0.6722, 0.1685, 0.5881], ["N", 0.833, 0.501, 0.5911], ["N", 0.0055, 0.8385, 0.592], ["N", 0.0043, 0.3373, 0.5907], ["Ga", 0.1657, 0.6663, 0.5464], ["Ga", 0.3348, 0.0004, 0.547], ["Ga", 0.1665, 0.1661, 0.5472], ["Ga", 0.333, 0.4991, 0.546], ["Ga", 0.5007, 0.8335, 0.5467], ["Ga", 0.5007, 0.3326, 0.5479], ["Ga", 0.6675, 0.6673, 0.5471], ["Ga", 0.8337, 0.9996, 0.5479], ["Ga", 0.6676, 0.1673, 0.547], ["Ga", 0.8331, 0.5001, 0.5485], ["Ga", 0.0005, 0.8344, 0.5486], ["Ga", 0.0006, 0.3344, 0.548], ["N", 0.0, 0.5, 0.5335], ["N", 0.1667, 0.8333, 0.5335], ["N", 0.0, 0.0, 0.5335], ["N", 0.1667, 0.3333, 0.5335], ["N", 0.3333, 0.6667, 0.5335], ["N", 0.3333, 0.1667, 0.5335], ["N", 0.5, 0.5, 0.5335], ["N", 0.6667, 0.8333, 0.5335], ["N", 0.5, 0.0, 0.5335], ["N", 0.6667, 0.3333, 0.5335], ["N", 0.8333, 0.6667, 0.5335], ["N", 0.8333, 0.1667, 0.5335], ["Ga", 0.0, 0.5, 0.4914], ["Ga", 0.1667, 0.8333, 0.4914], ["Ga", 0.0, 0.0, 0.4914], ["Ga", 0.1667, 0.3333, 0.4914], ["Ga", 0.3333, 0.6667, 0.4914], ["Ga", 0.3333, 0.1667, 0.4914], ["Ga", 0.5, 0.5, 0.4914], ["Ga", 0.6667, 0.8333, 0.4914], ["Ga", 0.5, 0.0, 0.4914], ["Ga", 0.6667, 0.3333, 0.4914], ["Ga", 0.8333, 0.6667, 0.4914], ["Ga", 0.8333, 0.1667, 0.4914], ["N", 0.1667, 0.6667, 0.4776], ["N", 0.3333, 1.0, 0.4776], ["N", 0.1667, 0.1667, 0.4776], ["N", 0.3333, 0.5, 0.4776], ["N", 0.5, 0.8333, 0.4776], ["N", 0.5, 0.3333, 0.4776], ["N", 0.6667, 0.6667, 0.4776], ["N", 0.8333, 1.0, 0.4776], ["N", 0.6667, 0.1667, 0.4776], ["N", 0.8333, 0.5, 0.4776], ["N", 0.0, 0.8333, 0.4776], ["N", 1.0, 0.3333, 0.4776], ["Ga", 0.1667, 0.6667, 0.4356], ["Ga", 0.3333, 1.0, 0.4356], ["Ga", 0.1667, 0.1667, 0.4356], ["Ga", 0.3333, 0.5, 0.4356], ["Ga", 0.5, 0.8333, 0.4356], ["Ga", 0.5, 0.3333, 0.4356], ["Ga", 0.6667, 0.6667, 0.4356], ["Ga", 0.8333, 1.0, 0.4356], ["Ga", 0.6667, 0.1667, 0.4356], ["Ga", 0.8333, 0.5, 0.4356], ["Ga", 0.0, 0.8333, 0.4356], ["Ga", 1.0, 0.3333, 0.4356], ["N", 0.0, 0.5, 0.4218], ["N", 0.1667, 0.8333, 0.4218], ["N", 0.0, 0.0, 0.4218], ["N", 0.1667, 0.3333, 0.4218], ["N", 0.3333, 0.6667, 0.4218], ["N", 0.3333, 0.1667, 0.4218], ["N", 0.5, 0.5, 0.4218], ["N", 0.6667, 0.8333, 0.4218], ["N", 0.5, 0.0, 0.4218], ["N", 0.6667, 0.3333, 0.4218], ["N", 0.8333, 0.6667, 0.4218], ["N", 0.8333, 0.1667, 0.4218], ["Ga", 0.0, 0.5, 0.3797], ["Ga", 0.1667, 0.8333, 0.3797], ["Ga", 0.0, 0.0, 0.3797], ["Ga", 0.1667, 0.3333, 0.3797], ["Ga", 0.3333, 0.6667, 0.3797], ["Ga", 0.3333, 0.1667, 0.3797], ["Ga", 0.5, 0.5, 0.3797], ["Ga", 0.6667, 0.8333, 0.3797], ["Ga", 0.5, 0.0, 0.3797], ["Ga", 0.6667, 0.3333, 0.3797], ["Ga", 0.8333, 0.6667, 0.3797], ["Ga", 0.8333, 0.1667, 0.3797], ["N", 0.1667, 0.6667, 0.366], ["N", 0.3333, 1.0, 0.366], ["N", 0.1667, 0.1667, 0.366], ["N", 0.3333, 0.5, 0.366], ["N", 0.5, 0.8333, 0.366], ["N", 0.5, 0.3333, 0.366], ["N", 0.6667, 0.6667, 0.366], ["N", 0.8333, 1.0, 0.366], ["N", 0.6667, 0.1667, 0.366], ["N", 0.8333, 0.5, 0.366], ["N", 0.0, 0.8333, 0.366], ["N", 1.0, 0.3333, 0.366], ["H", 0.3333, 1.0, 0.3441], ["H", 0.1667, 0.1667, 0.3441], ["H", 0.3333, 0.5, 0.3441], ["H", 0.5, 0.8333, 0.3441], ["H", 0.6667, 0.6667, 0.3441], ["H", 0.6667, 0.1667, 0.3441], ["H", 0.8333, 0.5, 0.3441], ["H", 0.0, 0.8333, 0.3441], ["H", 1.0, 0.3333, 0.3441], ["Ga", 0.001, 0.5087, 0.9999], ["Ga", 0.1761, 0.8317, 0.9995], ["Ga", 0.9967, 0.9967, 0.0025], ["Ga", 0.1634, 0.3314, 0.9982], ["Ga", 0.3203, 0.6538, 0.9997], ["Ga", 0.3234, 0.1633, 0.9963], ["Ga", 0.4873, 0.4983, 0.9989], ["Ga", 0.6571, 0.8228, 0.0002], ["Ga", 0.5008, 0.0013, 0.9998], ["Ga", 0.6705, 0.3484, 0.9973], ["Ga", 0.8346, 0.6654, 0.0026], ["Ga", 0.8303, 0.167, 0.0062], ["N", 0.1659, 0.6679, 0.016], ["N", 0.3352, 0.0055, 0.0126], ["N", 0.1623, 0.1644, 0.0136], ["N", 0.3241, 0.4924, 0.0155], ["N", 0.4935, 0.8273, 0.0124], ["N", 0.4928, 0.3302, 0.0106], ["N", 0.6621, 0.6606, 0.0143], ["N", 0.8245, 0.9953, 0.0141], ["N", 0.6657, 0.1739, 0.0125], ["N", 0.8338, 0.501, 0.0159], ["N", 0.0075, 0.8354, 0.0142], ["N", 0.998, 0.3355, 0.0125], ["Ga", 0.1668, 0.6672, 0.0565], ["Ga", 0.3326, 0.0011, 0.055], ["Ga", 0.1677, 0.1675, 0.0554], ["Ga", 0.3324, 0.4993, 0.0561], ["Ga", 0.4981, 0.8313, 0.0551], ["Ga", 0.4984, 0.3327, 0.054], ["Ga", 0.6654, 0.6648, 0.0559], ["Ga", 0.8318, 0.9979, 0.0567], ["Ga", 0.6649, 0.1684, 0.0557], ["Ga", 0.8336, 0.4998, 0.0564], ["Ga", 0.0022, 0.8331, 0.056], ["Ga", 0.0025, 0.3362, 0.0557], ["N", 0.0, 0.5, 0.0696], ["N", 0.1667, 0.8333, 0.0696], ["N", 0.0, 0.0, 0.0696], ["N", 0.1667, 0.3333, 0.0696], ["N", 0.3333, 0.6667, 0.0696], ["N", 0.3333, 0.1667, 0.0696], ["N", 0.5, 0.5, 0.0696], ["N", 0.6667, 0.8333, 0.0696], ["N", 0.5, 0.0, 0.0696], ["N", 0.6667, 0.3333, 0.0696], ["N", 0.8333, 0.6667, 0.0696], ["N", 0.8333, 0.1667, 0.0696], ["Ga", 0.0, 0.5, 0.1116], ["Ga", 0.1667, 0.8333, 0.1116], ["Ga", 0.0, 0.0, 0.1116], ["Ga", 0.1667, 0.3333, 0.1116], ["Ga", 0.3333, 0.6667, 0.1116], ["Ga", 0.3333, 0.1667, 0.1116], ["Ga", 0.5, 0.5, 0.1116], ["Ga", 0.6667, 0.8333, 0.1116], ["Ga", 0.5, 0.0, 0.1116], ["Ga", 0.6667, 0.3333, 0.1116], ["Ga", 0.8333, 0.6667, 0.1116], ["Ga", 0.8333, 0.1667, 0.1116], ["N", 0.1667, 0.6667, 0.1254], ["N", 0.3333, 1.0, 0.1254], ["N", 0.1667, 0.1667, 0.1254], ["N", 0.3333, 0.5, 0.1254], ["N", 0.5, 0.8333, 0.1254], ["N", 0.5, 0.3333, 0.1254], ["N", 0.6667, 0.6667, 0.1254], ["N", 0.8333, 1.0, 0.1254], ["N", 0.6667, 0.1667, 0.1254], ["N", 0.8333, 0.5, 0.1254], ["N", 0.0, 0.8333, 0.1254], ["N", 1.0, 0.3333, 0.1254], ["Ga", 0.1667, 0.6667, 0.1675], ["Ga", 0.3333, 1.0, 0.1675], ["Ga", 0.1667, 0.1667, 0.1675], ["Ga", 0.3333, 0.5, 0.1675], ["Ga", 0.5, 0.8333, 0.1675], ["Ga", 0.5, 0.3333, 0.1675], ["Ga", 0.6667, 0.6667, 0.1675], ["Ga", 0.8333, 1.0, 0.1675], ["Ga", 0.6667, 0.1667, 0.1675], ["Ga", 0.8333, 0.5, 0.1675], ["Ga", 0.0, 0.8333, 0.1675], ["Ga", 1.0, 0.3333, 0.1675], ["N", 0.0, 0.5, 0.1812], ["N", 0.1667, 0.8333, 0.1812], ["N", 0.0, 0.0, 0.1812], ["N", 0.1667, 0.3333, 0.1812], ["N", 0.3333, 0.6667, 0.1812], ["N", 0.3333, 0.1667, 0.1812], ["N", 0.5, 0.5, 0.1812], ["N", 0.6667, 0.8333, 0.1812], ["N", 0.5, 0.0, 0.1812], ["N", 0.6667, 0.3333, 0.1812], ["N", 0.8333, 0.6667, 0.1812], ["N", 0.8333, 0.1667, 0.1812], ["Ga", 0.0, 0.5, 0.2233], ["Ga", 0.1667, 0.8333, 0.2233], ["Ga", 0.0, 0.0, 0.2233], ["Ga", 0.1667, 0.3333, 0.2233], ["Ga", 0.3333, 0.6667, 0.2233], ["Ga", 0.3333, 0.1667, 0.2233], ["Ga", 0.5, 0.5, 0.2233], ["Ga", 0.6667, 0.8333, 0.2233], ["Ga", 0.5, 0.0, 0.2233], ["Ga", 0.6667, 0.3333, 0.2233], ["Ga", 0.8333, 0.6667, 0.2233], ["Ga", 0.8333, 0.1667, 0.2233], ["N", 0.1667, 0.6667, 0.237], ["N", 0.3333, 1.0, 0.237], ["N", 0.1667, 0.1667, 0.237], ["N", 0.3333, 0.5, 0.237], ["N", 0.5, 0.8333, 0.237], ["N", 0.5, 0.3333, 0.237], ["N", 0.6667, 0.6667, 0.237], ["N", 0.8333, 1.0, 0.237], ["N", 0.6667, 0.1667, 0.237], ["N", 0.8333, 0.5, 0.237], ["N", 0.0, 0.8333, 0.237], ["N", 1.0, 0.3333, 0.237], ["H", 0.3333, 1.0, 0.259], ["H", 0.1667, 0.1667, 0.259], ["H", 0.3333, 0.5, 0.259], ["H", 0.5, 0.8333, 0.259], ["H", 0.6667, 0.6667, 0.259], ["H", 0.6667, 0.1667, 0.259], ["H", 0.8333, 0.5, 0.259], ["H", 0.0, 0.8333, 0.259], ["H", 1.0, 0.3333, 0.259], ["Be", 0.3213, 0.4888, 0.7177], ["Be", 0.1495, 0.3277, 0.7619], ["Be", 0.0279, 0.4096, 0.7362], ["Be", 0.2833, 0.6551, 0.9062], ["O", 0.4787, 0.9365, 0.8677], ["Be", 0.3098, 0.9633, 0.7354], ["O", 0.2325, 0.2644, 0.7716], ["Be", 0.3023, 0.704, 0.796], ["Be", 0.9936, 0.942, 0.9096], ["Be", 0.669, 0.3607, 0.6721], ["Be", 0.1169, 0.1538, 0.9467], ["O", 0.3156, 0.7904, 0.8212], ["O", 0.7438, 0.1022, 0.7433], ["O", 0.4278, 0.8046, 0.9207], ["O", 0.8715, 0.5779, 0.916], ["O", 0.2219, 0.6974, 0.6865], ["O", 0.4853, 0.5313, 0.6399], ["O", 0.4003, 0.6711, 0.729], ["Be", 0.6435, 0.6973, 0.8606], ["Be", 0.6473, 0.5385, 0.811], ["O", 0.8908, 0.7783, 0.7634], ["Be", 0.5322, 0.4653, 0.699], ["Si", 0.9781, 0.9425, 0.7627], ["Be", 0.1854, 0.8353, 0.9018], ["O", 0.0069, 0.5477, 0.7331], ["O", 0.0083, 0.4373, 0.8879], ["Be", 0.9133, 0.1068, 0.6598], ["Be", 0.2983, 0.6074, 0.7556], ["O", 0.635, 0.563, 0.9245], ["Si", 0.5355, 0.2097, 0.8016], ["Be", 0.7754, 0.9689, 0.8077], ["Be", 0.7417, 0.9621, 0.8589], ["Be", 0.1343, 0.4145, 0.8928], ["O", 0.5247, 0.3321, 0.685], ["Be", 0.2654, 0.473, 0.947], ["O", 0.3879, 0.6241, 0.789], ["O", 0.8314, 0.1619, 0.6425], ["Be", 0.5992, 0.0911, 0.75], ["O", 0.9954, 0.8332, 0.8431], ["Be", 0.1803, 0.1569, 0.6571], ["O", 0.7906, 0.1266, 0.802], ["Si", 0.329, 0.8133, 0.8546], ["O", 0.0225, 0.07, 0.6446], ["Be", 0.4961, 0.8188, 0.8856], ["O", 0.5703, 0.6133, 0.832], ["Be", 0.9959, 0.5721, 0.8994], ["Be", 0.5182, 0.6329, 0.732], ["Be", 0.1521, 0.6504, 0.95], ["O", 0.1555, 0.31, 0.8753], ["O", 0.2932, 0.0956, 0.7429], ["O", 0.1961, 0.4479, 0.7399], ["O", 0.6642, 0.1282, 0.6888], ["O", 0.5795, 0.1481, 0.8285], ["O", 0.9159, 0.3226, 0.7127], ["O", 0.1111, 0.9979, 0.7841], ["Be", 0.6426, 0.6618, 0.6537], ["O", 0.2378, 0.8408, 0.6395], ["O", 0.8693, 0.7152, 0.9642], ["Si", 0.5453, 0.6806, 0.8018], ["Be", 0.5617, 0.877, 0.6548], ["O", 0.0006, 0.5688, 0.9635], ["O", 0.4509, 0.4737, 0.7251], ["O", 0.8156, 0.4642, 0.6846], ["O", 0.1544, 0.6867, 0.9149], ["O", 0.6364, 0.803, 0.6428], ["O", 0.3353, 0.6914, 0.8734], ["Be", 0.1884, 0.1024, 0.7198], ["Be", 0.9838, 0.9676, 0.8414], ["O", 0.6192, 0.3783, 0.8081], ["Be", 0.1194, 0.9153, 0.8665], ["Si", 0.3312, 0.5029, 0.6518], ["O", 0.5871, 0.1797, 0.7721], ["O", 0.8596, 0.8437, 0.6911], ["O", 0.4688, 0.997, 0.7299], ["O", 0.6287, 0.846, 0.8016], ["Be", 0.1189, 0.6848, 0.7471], ["O", 0.7604, 0.6632, 0.8721], ["O", 0.3898, 0.0394, 0.6816], ["O", 0.6661, 0.2844, 0.6433], ["O", 0.2535, 0.8184, 0.9628], ["Si", 0.5056, 0.0021, 0.6954], ["O", 0.2585, 0.1298, 0.9559], ["Be", 0.7771, 0.6421, 0.9065], ["O", 0.8457, 0.3641, 0.834], ["Si", 0.3607, 0.1509, 0.9269], ["O", 0.2946, 0.1186, 0.6417], ["O", 0.3102, 0.1976, 0.8986], ["O", 0.9616, 0.9895, 0.963], ["O", 0.0318, 0.5643, 0.6424], ["Be", 0.1933, 0.6829, 0.6533], ["O", 0.8465, 0.959, 0.8363], ["O", 0.216, 0.6745, 0.769], ["O", 0.2199, 0.3416, 0.6418], ["O", 0.0073, 0.7249, 0.6794], ["Be", 0.6873, 0.1531, 0.6528], ["O", 0.7191, 0.4425, 0.9629], ["O", 0.2241, 0.8587, 0.868], ["O", 0.4912, 0.853, 0.6852], ["O", 0.2332, 0.1632, 0.6898], ["Be", 0.588, 0.065, 0.8534], ["O", 0.3693, 0.1549, 0.7996], ["Be", 0.3044, 0.9856, 0.653], ["O", 0.5585, 0.0024, 0.6397], ["O", 0.2386, 0.5815, 0.9651], ["O", 0.7996, 0.6826, 0.6433], ["Be", 0.8149, 0.1667, 0.7077], ["O", 0.5142, 0.2665, 0.9345], ["O", 0.1169, 0.0636, 0.8599], ["Be", 0.387, 0.1912, 0.6815], ["Be", 0.6176, 0.421, 0.9374], ["Be", 0.8973, 0.7608, 0.6705], ["Be", 0.9404, 0.4464, 0.8599], ["Si", 0.1648, 0.1806, 0.8855], ["Be", 0.128, 0.7478, 0.6998], ["Be", 0.9383, 0.5751, 0.666], ["Si", 0.3948, 0.9039, 0.9412], ["Si", 0.8385, 0.8338, 0.9512], ["Be", 0.7347, 0.7056, 0.7604], ["O", 0.3246, 0.5303, 0.6851], ["O", 0.444, 0.5237, 0.9619], ["Be", 0.8974, 0.4492, 0.7101], ["Si", 0.8835, 0.6732, 0.8507], ["O", 0.9932, 0.2881, 0.7648], ["O", 0.889, 0.0911, 0.6924], ["O", 0.1585, 0.3041, 0.9591], ["O", 0.8821, 0.0085, 0.7749], ["O", 0.0607, 0.1041, 0.9142], ["Be", 0.9251, 0.9868, 0.7044], ["O", 0.9631, 0.599, 0.8643], ["O", 0.0803, 0.8847, 0.8999], ["Be", 0.3558, 0.6981, 0.6974], ["O", 0.6281, 0.6132, 0.6857], ["O", 0.6316, 0.8198, 0.8738], ["Si", 0.8525, 0.1418, 0.7701], ["O", 0.0315, 0.0208, 0.7307], ["Si", 0.2585, 0.1373, 0.7755], ["O", 0.1769, 0.8258, 0.7293], ["O", 0.7378, 0.0987, 0.857], ["O", 0.2999, 0.6231, 0.6379], ["O", 0.2503, 0.5051, 0.9152], ["Be", 0.5719, 0.6227, 0.9448], ["Be", 0.7232, 0.7361, 0.7044], ["Be", 0.7712, 0.1988, 0.8301], ["O", 0.6245, 0.611, 0.7829], ["Be", 0.8689, 0.5645, 0.9492], ["O", 0.5242, 0.0067, 0.9611], ["O", 0.8435, 0.8301, 0.9171], ["O", 0.6725, 0.738, 0.7345], ["Be", 0.77, 0.4334, 0.8207], ["O", 0.6768, 0.7879, 0.9606], ["O", 0.3443, 0.9935, 0.9206], ["O", 0.8067, 0.5892, 0.8217]]}, "definitions": "The barrier for holes is the channel's valence edge less the insulator's, and that for electrons is the insulator's conduction edge less the channel's. By our own rule, the glass's valence edge passes over one filled level for every 20 anions, which in oxides usually puts it 0.2 to 0.7 eV under the highest, and with nitrogen can put it further. Its conduction edge passes over up to as many empty levels that are spread over fewer than ten atoms.", "run_times": ["r²SCAN and HSE06 on the channel's crystal (4 atoms): 11 s on 16 vCPUs (Intel Xeon).", "melt, quench and vibrations of the glass with PET-MAD, 6 runs (143 atoms): 2,353 to 3,556 s each on 4 vCPUs (AMD EPYC).", "r²SCAN relaxation of the glass in the DFT code, 6 runs (143 atoms): 131 to 321 s each on 16 vCPUs (AMD EPYC, Intel Xeon).", "levels of the glass in the DFT code, once with HSE06 and twice with dielectric-dependent PBE0, 6 runs (143 atoms): 154 to 404 s each on 16 vCPUs (AMD EPYC, Intel Xeon).", "melt and quench of the insulator on the channel with PET-MAD, 10 runs (320 atoms): 1,354 to 3,474 s each on 16 vCPUs (AMD EPYC).", "r²SCAN relaxation of the stack in the DFT code, 10 runs (410 atoms): 277 to 821 s each on 16 vCPUs (AMD EPYC, Intel Xeon)."]}